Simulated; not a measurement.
{"material": "amorphous La₄₁Zr₃₀Ta₂₉ oxide", "nominal_atomic_percent": {"La": 13.95, "O": 65.99, "Ta": 9.86, "Zr": 10.2}, "how_its_cells_were_made": "The learned potential PET-MAD-S 1.6 cooled 6 melts of about 100 atoms (starting temperature 4400 to 4500 K) at 96 to 99 K/ps, with its pressure corrected to DFT's, to 45% of their starting temperature, and then to 300 K in a few ps. VASP, in r²SCAN+rVV10 without spin, then relaxed each glass's atoms and volume at 0 K. Springs kept the hot anions from pairing. So fast a quench leaves more disorder than a real glass has, and the composition may really crystallise or unmix.", "cell": "Number 5 of 6. One cell's values scatter about the glass's.", "atoms_in_the_cell": {"La": 14, "O": 66, "Ta": 10, "Zr": 10}, "structure": {"method": "A learned potential's quench, last relaxed in r²SCAN+rVV10 by our DFT code.", "cubic_cell_side_angstrom": 11.221, "positions_angstrom": {"La": [[10.3, 1.78, 10.29], [4.72, 9.43, 10.51], [10.66, 8.46, 2.93], [10.69, 9.54, 6.42], [0.42, 2.1, 6.62], [5.78, 1.44, 3.17], [2.49, 6.81, 1.07], [2.72, 3.35, 9.39], [4.72, 10.37, 6.71], [1.16, 2.92, 1.98], [5.69, 4.4, 6.56], [0.67, 5.76, 6.64], [6.25, 2.11, 9.71], [6.74, 5.68, 2.92]], "O": [[7.11, 9.5, 10.75], [6.59, 11.01, 5.23], [2.98, 11.01, 10.55], [7.05, 7.0, 10.27], [2.59, 4.44, 0.49], [2.55, 3.37, 6.65], [11.07, 4.13, 5.22], [3.31, 9.07, 1.09], [5.88, 4.67, 11.04], [2.55, 5.17, 4.63], [0.12, 10.85, 2.58], [9.33, 2.69, 6.5], [0.2, 6.07, 2.09], [3.76, 0.83, 8.29], [3.5, 3.14, 2.74], [10.09, 6.78, 10.88], [0.34, 7.88, 7.97], [4.77, 6.42, 7.77], [10.63, 3.86, 0.43], [2.66, 11.14, 2.44], [5.05, 8.6, 4.76], [1.96, 7.53, 10.11], [8.32, 8.42, 6.94], [6.19, 0.71, 0.62], [0.95, 1.33, 0.47], [5.96, 9.18, 8.38], [7.65, 0.0, 2.71], [0.6, 10.3, 9.79], [9.1, 11.12, 7.35], [3.53, 10.79, 4.67], [6.05, 3.46, 2.23], [8.77, 9.26, 1.32], [2.17, 5.53, 8.5], [9.36, 0.84, 1.1], [8.24, 0.39, 10.05], [4.58, 5.8, 1.78], [9.29, 8.84, 9.61], [10.7, 3.64, 8.41], [5.8, 9.6, 2.41], [0.91, 9.24, 4.57], [1.5, 10.97, 6.87], [4.89, 4.03, 8.78], [4.3, 2.59, 11.05], [1.76, 2.05, 4.41], [10.83, 0.5, 5.05], [6.57, 0.38, 7.86], [7.22, 5.32, 8.23], [8.37, 6.68, 1.4], [2.64, 7.35, 6.54], [7.91, 5.03, 5.29], [7.68, 7.52, 4.3], [0.58, 8.76, 0.83], [9.16, 9.85, 4.22], [8.42, 3.29, 9.7], [3.17, 9.25, 8.46], [7.17, 2.83, 7.44], [5.23, 5.68, 4.71], [10.27, 7.24, 5.24], [9.01, 4.68, 2.69], [10.4, 2.43, 3.15], [8.05, 1.93, 4.41], [9.51, 5.72, 7.29], [2.91, 7.73, 3.31], [4.36, 7.0, 10.11], [4.81, 2.66, 5.09], [1.18, 1.56, 8.88]], "Ta": [[4.45, 3.97, 1.17], [8.85, 3.98, 7.99], [8.61, 6.86, 5.93], [9.97, 5.42, 1.18], [3.07, 7.19, 8.47], [5.78, 5.74, 9.49], [8.4, 7.94, 11.12], [2.17, 11.12, 8.71], [3.06, 3.35, 4.81], [7.82, 11.0, 0.69]], "Zr": [[9.35, 3.61, 4.44], [1.5, 11.1, 4.25], [3.75, 6.95, 4.92], [3.91, 9.49, 3.05], [9.62, 0.57, 3.26], [0.13, 8.32, 9.89], [7.74, 9.97, 8.6], [7.83, 1.14, 6.41], [7.12, 9.49, 3.99], [1.58, 10.58, 0.77]]}}, "density": {"method": "The volume that VASP's r²SCAN+rVV10 gave after the learned potential's quench.", "known_error": "It was 4% from the measured density (root mean square) in 45 oxide glasses and dense films.", "g_per_cm3": 6.73}, "thermal_conductivity": {"method": "Calculated by the harmonic theory of Allen and Feldman, in r²SCAN+rVV10 without spin, by our plane-wave PAW DFT code. That relaxed the cell's atoms again at its volume, to 0.003 eV/Å, and found its force constants by perturbation theory, at 500 eV and Γ. They were interpolated to 4×4×4 wavevectors, with the long-ranged forces of the Born charges. A mode's diffusivity sums its couplings to the others by the heat flux, and we gave that sum's delta function a Gaussian's standard deviation of 1 meV, which is four spacings of the lower half of the modes. The modes have Bose–Einstein statistics, and the structure is frozen at every temperature. Anharmonicity, the long free paths of sound waves, any electrons' heat and a film's interfaces are left out.", "known_error": "It usually reads low, and it failed its check on films. For about 55 bulk oxide glasses at room temperature, it gave a median 0.8 of the measured value, and 0.65 to 1.1 for eight in ten. About a quarter of those were measured as diffusivities, which we multiplied by our own heat capacities. For 19 oxide and nitride films the median was 0.8 too, but that range was 0.5 to 1.6, and it predicted the changes between one laboratory's films no better than assuming none. In–Zn and In–Ga–Zn oxides read 0.45 to 0.75, and no oxide of Hf or Zr could be checked. Other temperatures are nearly unchecked, and the cold values can be much lower still, as Si₃N₄'s was at 100 K.", "cautions": ["Some of these results are doubtful; see the notes after them."], "at_300_k_w_per_m_k": 0.745, "along_x_y_and_z_at_300_k_w_per_m_k": [0.712, 0.732, 0.792], "by_temperature_w_per_m_k": {"100 K": 0.395, "150 K": 0.529, "200 K": 0.627, "250 K": 0.696, "300 K": 0.745, "400 K": 0.805, "500 K": 0.838, "600 K": 0.857}, "notes_on_the_results": {"cautions": ["In this cell, some interpolated modes away from Γ are imaginary, and are left out.", "In this cell, halving or doubling the Gaussian changes the value at 100 K by 10%."]}}, "dielectric_response": {"method": "Perturbation theory in r²SCAN+rVV10 by our DFT code, on a shifted 2×2×2 mesh, with the ions' part from the harmonic modes at Γ. One soft mode can dominate that part in a cell.", "known_error": "These weren't themselves checked against measurements. In 356 oxide cells both constants were a median 2% above those of a method in VASP, whose static constant erred by about 25% against measured oxides. That one was 1.6 to 1.8 times too high for five of nine films with much La or Zr, and only 0.4 to 0.6 of the four highest measured constants, those of Nb₂O₅, SrTa₂O₆, LaLuO₃ and a bismuth borate.", "electronic_dielectric_constant": 4.36, "static_dielectric_constant": 20.9, "mean_born_charges_e": {"La": 4.28, "O": -2.51, "Ta": 5.62, "Zr": 4.94}}, "run_times": ["r²SCAN+rVV10 relaxation, perturbation theory with a field and Allen–Feldman sums in our DFT code (100 atoms): 652 s on 16 vCPUs (AMD EPYC)."]}